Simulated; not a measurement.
{"series": "Responses to fields and strains: ZnO with n Zr on cation sites and n cation vacancies, in a cell of 48 formula units, stress-free", "what_changes": "the number n", "about": "These values are gathered from the members' own records, and the series may have further members that aren't given here. A pair of members is compared in the methods that have both. The methods disagree on it if two put it in opposite orders, each by more than any stated margin, and it's otherwise too close to tell if one is within that margin. Signs are counted likewise. A percentage is null where the mean size is within the margin. Agreement between methods doesn't show that they're right.", "quantities": [{"quantity": "the wurtzite phase's static permittivity along c", "methods_and_checks": ["DFT, for one domain at 0 K, from structures that the learned potential PET-MAD proposed. Each functional has its own relaxations. Against measurements, the static permittivity of stress-free cells in r²SCAN+rVV10 had errors of +12 to +18% (2 values) in ZnO and its alloys."], "members": [{"member": "n = 0 (Zn48O48)", "r²SCAN+rVV10": 9.52, "r²SCAN": 9.65, "PBEsol": 10.86, "LDA": 10.11, "HSE06": 9.04}, {"member": "n = 1 (Zn46ZrO48)", "r²SCAN+rVV10": 11.06, "r²SCAN": 11.5, "PBEsol": 12.83, "LDA": 11.59, "HSE06": 11.7}, {"member": "n = 2 (Zn44Zr2O48)", "note": "Its own record lists a doubt. In PBEsol the wurtzite phase's gap is under 0.6 eV, where a functional's error in the gap can weigh heavily on the responses.", "r²SCAN+rVV10": 10.87, "r²SCAN": 10.96, "PBEsol": 11.94, "LDA": 11.25, "HSE06": 10.37}], "agreement": {"margin": 0.05, "all methods": {"on_each_member's_sign": {"agree": 3, "disagree": 0}, "on_each_pair's_order": {"agree": 3, "disagree": 0}}, "r²SCAN against r²SCAN+rVV10": {"on_each_member's_sign": {"agree": 3, "disagree": 0}, "on_each_pair's_order": {"agree": 3, "disagree": 0}, "mean_difference": 0.22, "mean_absolute_difference_as_percent_of_the_mean_size": 2.1, "mean_absolute_difference_in_changes_between_members_as_percent_of_their_mean_size": 22.7}, "PBEsol against r²SCAN+rVV10": {"on_each_member's_sign": {"agree": 3, "disagree": 0}, "on_each_pair's_order": {"agree": 3, "disagree": 0}, "mean_difference": 1.39, "mean_absolute_difference_as_percent_of_the_mean_size": 13.3, "mean_absolute_difference_in_changes_between_members_as_percent_of_their_mean_size": 45.5}, "LDA against r²SCAN+rVV10": {"on_each_member's_sign": {"agree": 3, "disagree": 0}, "on_each_pair's_order": {"agree": 3, "disagree": 0}, "mean_difference": 0.5, "mean_absolute_difference_as_percent_of_the_mean_size": 4.8, "mean_absolute_difference_in_changes_between_members_as_percent_of_their_mean_size": 13.6}, "HSE06 against r²SCAN+rVV10": {"on_each_member's_sign": {"agree": 3, "disagree": 0}, "on_each_pair's_order": {"agree": 3, "disagree": 0}, "mean_difference": -0.113, "mean_absolute_difference_as_percent_of_the_mean_size": 5.2, "mean_absolute_difference_in_changes_between_members_as_percent_of_their_mean_size": 74.0}}}, {"quantity": "the wurtzite phase's e33, in C/m²", "methods_and_checks": ["DFT, for one domain at 0 K, from structures that the learned potential PET-MAD proposed. Each functional has its own relaxations. Against measurements, the constants e of stress-free cells in r²SCAN+rVV10 had errors of +9 to +43% (3 values) in ZnO and its alloys."], "members": [{"member": "n = 0 (Zn48O48)", "r²SCAN+rVV10": 1.33, "r²SCAN": 1.26, "PBEsol": 1.25, "LDA": 1.32, "HSE06": 1.16}, {"member": "n = 1 (Zn46ZrO48)", "r²SCAN+rVV10": 1.45, "r²SCAN": 1.38, "PBEsol": 1.34, "LDA": 1.42, "HSE06": 1.15}, {"member": "n = 2 (Zn44Zr2O48)", "note": "Its own record lists a doubt. In PBEsol the wurtzite phase's gap is under 0.6 eV, where a functional's error in the gap can weigh heavily on the responses.", "r²SCAN+rVV10": 1.27, "r²SCAN": 1.05, "PBEsol": 1.0, "LDA": 1.2, "HSE06": 0.81}], "agreement": {"margin": 0.015, "all methods": {"on_each_member's_sign": {"agree": 3, "disagree": 0}, "on_each_pair's_order": {"agree": 2, "disagree": 0, "too_close_to_tell": 1}}, "r²SCAN against r²SCAN+rVV10": {"on_each_member's_sign": {"agree": 3, "disagree": 0}, "on_each_pair's_order": {"agree": 3, "disagree": 0}, "mean_difference": -0.12, "mean_absolute_difference_as_percent_of_the_mean_size": 8.9, "mean_absolute_difference_in_changes_between_members_as_percent_of_their_mean_size": 83.3}, "PBEsol against r²SCAN+rVV10": {"on_each_member's_sign": {"agree": 3, "disagree": 0}, "on_each_pair's_order": {"agree": 3, "disagree": 0}, "mean_difference": -0.153, "mean_absolute_difference_as_percent_of_the_mean_size": 11.4, "mean_absolute_difference_in_changes_between_members_as_percent_of_their_mean_size": 105.6}, "LDA against r²SCAN+rVV10": {"on_each_member's_sign": {"agree": 3, "disagree": 0}, "on_each_pair's_order": {"agree": 3, "disagree": 0}, "mean_difference": -0.0367, "mean_absolute_difference_as_percent_of_the_mean_size": 2.7, "mean_absolute_difference_in_changes_between_members_as_percent_of_their_mean_size": 33.3}, "HSE06 against r²SCAN+rVV10": {"on_each_member's_sign": {"agree": 3, "disagree": 0}, "on_each_pair's_order": {"agree": 2, "disagree": 0, "too_close_to_tell": 1}, "mean_difference": -0.31, "mean_absolute_difference_as_percent_of_the_mean_size": 23.0, "mean_absolute_difference_in_changes_between_members_as_percent_of_their_mean_size": 161.1}}}, {"quantity": "the wurtzite phase's d33 with its plane clamped, in pm/V", "methods_and_checks": ["DFT, for one domain at 0 K, from structures that the learned potential PET-MAD proposed. Each functional has its own relaxations. Against measurements, the constants d of stress-free cells in r²SCAN+rVV10 had errors of +71 to +122% (2 values) in ZnO and its alloys."], "members": [{"member": "n = 0 (Zn48O48)", "r²SCAN+rVV10": 5.95, "r²SCAN": 5.71, "PBEsol": 5.75, "LDA": 5.51, "HSE06": 5.3}, {"member": "n = 1 (Zn46ZrO48)", "r²SCAN+rVV10": 7.3, "r²SCAN": 6.97, "PBEsol": 6.9, "LDA": 6.61, "HSE06": 5.93}, {"member": "n = 2 (Zn44Zr2O48)", "note": "Its own record lists a doubt. In PBEsol the wurtzite phase's gap is under 0.6 eV, where a functional's error in the gap can weigh heavily on the responses.", "r²SCAN+rVV10": 7.59, "r²SCAN": 6.49, "PBEsol": 6.28, "LDA": 6.62, "HSE06": 5.29}], "agreement": {"margin": 0.05, "all methods": {"on_each_member's_sign": {"agree": 3, "disagree": 0}, "on_each_pair's_order": {"agree": 1, "disagree": 1, "too_close_to_tell": 1}}, "r²SCAN against r²SCAN+rVV10": {"on_each_member's_sign": {"agree": 3, "disagree": 0}, "on_each_pair's_order": {"agree": 2, "disagree": 1}, "mean_difference": -0.557, "mean_absolute_difference_as_percent_of_the_mean_size": 8.0, "mean_absolute_difference_in_changes_between_members_as_percent_of_their_mean_size": 52.4}, "PBEsol against r²SCAN+rVV10": {"on_each_member's_sign": {"agree": 3, "disagree": 0}, "on_each_pair's_order": {"agree": 2, "disagree": 1}, "mean_difference": -0.637, "mean_absolute_difference_as_percent_of_the_mean_size": 9.2, "mean_absolute_difference_in_changes_between_members_as_percent_of_their_mean_size": 67.7}, "LDA against r²SCAN+rVV10": {"on_each_member's_sign": {"agree": 3, "disagree": 0}, "on_each_pair's_order": {"agree": 2, "disagree": 0, "too_close_to_tell": 1}, "mean_difference": -0.7, "mean_absolute_difference_as_percent_of_the_mean_size": 10.1, "mean_absolute_difference_in_changes_between_members_as_percent_of_their_mean_size": 32.3}, "HSE06 against r²SCAN+rVV10": {"on_each_member's_sign": {"agree": 3, "disagree": 0}, "on_each_pair's_order": {"agree": 1, "disagree": 1, "too_close_to_tell": 1}, "mean_difference": -1.44, "mean_absolute_difference_as_percent_of_the_mean_size": 20.7, "mean_absolute_difference_in_changes_between_members_as_percent_of_their_mean_size": 100.6}}}, {"quantity": "the wurtzite phase's thickness coupling kt², in %", "methods_and_checks": ["DFT, for one domain at 0 K, from structures that the learned potential PET-MAD proposed. Each functional has its own relaxations. This quantity wasn't checked against measurements in ZnO."], "members": [{"member": "n = 0 (Zn48O48)", "r²SCAN+rVV10": 8.6, "r²SCAN": 7.8, "PBEsol": 6.9, "LDA": 7.5, "HSE06": 7.1}, {"member": "n = 1 (Zn46ZrO48)", "r²SCAN+rVV10": 9.8, "r²SCAN": 8.6, "PBEsol": 7.5, "LDA": 8.4, "HSE06": 6.2}, {"member": "n = 2 (Zn44Zr2O48)", "note": "Its own record lists a doubt. In PBEsol the wurtzite phase's gap is under 0.6 eV, where a functional's error in the gap can weigh heavily on the responses.", "r²SCAN+rVV10": 9.1, "r²SCAN": 6.6, "PBEsol": 5.6, "LDA": 7.4, "HSE06": 4.4}], "agreement": {"margin": 0.15, "all methods": {"on_each_member's_sign": {"agree": 3, "disagree": 0}, "on_each_pair's_order": {"agree": 1, "disagree": 2}}, "r²SCAN against r²SCAN+rVV10": {"on_each_member's_sign": {"agree": 3, "disagree": 0}, "on_each_pair's_order": {"agree": 2, "disagree": 1}, "mean_difference": -1.5, "mean_absolute_difference_as_percent_of_the_mean_size": 16.4, "mean_absolute_difference_in_changes_between_members_as_percent_of_their_mean_size": 141.7}, "PBEsol against r²SCAN+rVV10": {"on_each_member's_sign": {"agree": 3, "disagree": 0}, "on_each_pair's_order": {"agree": 2, "disagree": 1}, "mean_difference": -2.5, "mean_absolute_difference_as_percent_of_the_mean_size": 27.3, "mean_absolute_difference_in_changes_between_members_as_percent_of_their_mean_size": 150.0}, "LDA against r²SCAN+rVV10": {"on_each_member's_sign": {"agree": 3, "disagree": 0}, "on_each_pair's_order": {"agree": 2, "disagree": 0, "too_close_to_tell": 1}, "mean_difference": -1.4, "mean_absolute_difference_as_percent_of_the_mean_size": 15.3, "mean_absolute_difference_in_changes_between_members_as_percent_of_their_mean_size": 50.0}, "HSE06 against r²SCAN+rVV10": {"on_each_member's_sign": {"agree": 3, "disagree": 0}, "on_each_pair's_order": {"agree": 1, "disagree": 2}, "mean_difference": -3.27, "mean_absolute_difference_as_percent_of_the_mean_size": 35.6, "mean_absolute_difference_in_changes_between_members_as_percent_of_their_mean_size": 266.7}}}, {"quantity": "the wurtzite phase's C33, in GPa", "methods_and_checks": ["DFT, for one domain at 0 K, from structures that the learned potential PET-MAD proposed. Each functional has its own relaxations. Against measurements, the stiffness of stress-free cells in r²SCAN+rVV10 had errors of −19 to +14% (5 values) in ZnO and its alloys."], "members": [{"member": "n = 0 (Zn48O48)", "r²SCAN+rVV10": 223.0, "r²SCAN": 221.0, "PBEsol": 217.0, "LDA": 239.0, "HSE06": 219.0}, {"member": "n = 1 (Zn46ZrO48)", "r²SCAN+rVV10": 199.0, "r²SCAN": 197.0, "PBEsol": 194.0, "LDA": 214.0, "HSE06": 193.0}, {"member": "n = 2 (Zn44Zr2O48)", "note": "Its own record lists a doubt. In PBEsol the wurtzite phase's gap is under 0.6 eV, where a functional's error in the gap can weigh heavily on the responses.", "r²SCAN+rVV10": 167.0, "r²SCAN": 162.0, "PBEsol": 160.0, "LDA": 181.0, "HSE06": 153.0}], "agreement": {"margin": 1.5, "all methods": {"on_each_member's_sign": {"agree": 3, "disagree": 0}, "on_each_pair's_order": {"agree": 3, "disagree": 0}}, "r²SCAN against r²SCAN+rVV10": {"on_each_member's_sign": {"agree": 3, "disagree": 0}, "on_each_pair's_order": {"agree": 3, "disagree": 0}, "mean_difference": -3.0, "mean_absolute_difference_as_percent_of_the_mean_size": 1.5, "mean_absolute_difference_in_changes_between_members_as_percent_of_their_mean_size": 5.4}, "PBEsol against r²SCAN+rVV10": {"on_each_member's_sign": {"agree": 3, "disagree": 0}, "on_each_pair's_order": {"agree": 3, "disagree": 0}, "mean_difference": -6.0, "mean_absolute_difference_as_percent_of_the_mean_size": 3.1, "mean_absolute_difference_in_changes_between_members_as_percent_of_their_mean_size": 3.6}, "LDA against r²SCAN+rVV10": {"on_each_member's_sign": {"agree": 3, "disagree": 0}, "on_each_pair's_order": {"agree": 3, "disagree": 0}, "mean_difference": 15.0, "mean_absolute_difference_as_percent_of_the_mean_size": 7.6, "mean_absolute_difference_in_changes_between_members_as_percent_of_their_mean_size": 3.6}, "HSE06 against r²SCAN+rVV10": {"on_each_member's_sign": {"agree": 3, "disagree": 0}, "on_each_pair's_order": {"agree": 3, "disagree": 0}, "mean_difference": -8.0, "mean_absolute_difference_as_percent_of_the_mean_size": 4.1, "mean_absolute_difference_in_changes_between_members_as_percent_of_their_mean_size": 17.9}}}]}